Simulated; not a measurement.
{"formula": "Zr5AlPb3", "space_group": "P6_3/mcm", "property": "surface energy and work function", "of": {"face": "(0 0 0 1)", "terminations": ["Zr (out of Zr2Al), with Zr3Pb3 at 1.49 Å beneath it as cut", "ZrAl (out of Zr2Al), with Zr3Pb3 at 1.49 Å beneath it as cut"]}, "method": {"name": "r²SCAN on a slab", "program": "dft", "known_error": "In our r²SCAN tests, work functions were 0.2 eV too low on average and up to 0.7 (37 faces of 16 crystals), and five elements' mean surface energies within 21% of measurement; compounds' are untested."}, "notes": ["The surface stress is rough: in our test on one face of a metal, it went from 0.8 to 1.9 N/m with the mesh and the thickness.", "The cut shares one plane's atoms unevenly between the two sides, and a face that ends in a whole plane can have very different values.", "The cut breaks 20.8 Zr–Zr (2.97 to 3.79 Å), 17.8 Zr–Pb (3.12 to 3.16 Å), 4.4 Pb–Pb (3.59 Å), 4.4 Zr–Al (2.78 Å) and 1.5 Al–Al (2.97 Å) bonds per nm², for the two new faces together.", "The slab's two sides differ, so its energy and stress are their means, and any pair of numbers is in the order of the terminations.", "The slab is bare and stoichiometric. A learned potential (PET-OMat) chose its cut and starting positions, from which r²SCAN relaxed it, with its middle held. A reconstruction may have been missed, and no other thickness was tried.", "The values leave out spin–orbit coupling."], "structure": {"cell": {"a": 8.824, "c": 5.945}, "sites": [["Zr", "4d", "1/3", "2/3", 0], ["Zr", "6g", 0.2664, 0, 0.25], ["Al", "2b", 0, 0, 0], ["Pb", "6g", 0.6137, 0, 0.25]], "relaxed_in": "r²SCAN", "starting_structure": "a calculated one from the Materials Project", "slab": {"atoms": 36, "thickness_A": 11.9, "surface_cell": {"a": 8.82, "b": 8.82, "gamma": 120.0}}}, "values": {"mean_surface_energy_J_per_m2": 1.56, "work_function_eV": [3.39, 3.63], "mean_tensile_surface_stress_averaged_over_directions_N_per_m": 1.5, "outer_atoms_move_out_from_slab_middle_A": [{"Zr": -0.27}, {"Zr": -0.26, "Al": -0.05}]}, "ground_state": {"method": "r²SCAN", "program": "dft", "energy_above_hull_meV_per_atom": 0, "magnetic_order": "none"}, "notes_on_the_results": {"notes": ["Another cut of this face gives 1.59 J/m², as the mean of its two sides.", "Another cut of this face gives 1.54 J/m²."]}, "run_times": {"this_property": ["The learned potential PET-OMat, first guess at the structure, which DFT may not use (18 atoms): 10 s on 4 vCPUs (Intel Xeon).", "The learned potential PET-OMat, screening and relaxations of candidate slabs, 4 runs: from 54 s (at most 112 atoms, 1 face) to 2.3 min (at most 112 atoms, 11 faces) on 16 vCPUs (Intel Xeon), summing to 5.5 min.", "r²SCAN relaxation in a fixed cell (36 atoms, 35 k-points, cell with vacuum, 5 steps): 1.8 min on 4 vCPUs (AMD EPYC 9R45).", "r²SCAN relaxation in a fixed cell, 6 runs (cell with vacuum): from 33 s (36 atoms, 25 k-points, 6 steps) to 14 min (108 atoms, 12 k-points, 8 steps) on 16 vCPUs, summing to 34 min.", "r²SCAN single point, 2 runs: 3.4 min (18 atoms, 630 k-points) and 3.6 min (36 atoms, 70 k-points, cell with vacuum) on 4 vCPUs (Intel Xeon 6975P-C).", "r²SCAN single point, 10 runs: from 12 s (18 atoms, 539 k-points) to 5.3 min (108 atoms, 24 k-points, cell with vacuum) on 16 vCPUs (AMD EPYC), summing to 19 min.", "Together these used 16 vCPU-hours.", "These runs were for 7 cuts of its faces together."]}}